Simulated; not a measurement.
{"formula": "GdAgSeS", "space_group": "P2_1", "property": "magnetic ground state among collinear orders", "method": {"name": "r²SCAN", "program": "dft", "known_error": "On compounds whose moments are Gd's in our tests, it told rightly whether a magnet has a net moment or is an antiferromagnet in 74 of 88, and gave a net moment to 14 of the 68 antiferromagnets. Its competing phases and elements may have used any of our builds. Put on one zero, their energies agreed within 0.13 meV per atom in nine of ten, but about one magnetic run in fifty ended in another state."}, "notes": ["The moments are spins alone, and a site's is that within a sphere whose radius is about 0.4 of its atom's shortest bond.", "The gap in r²SCAN is typically 20 to 30% too narrow, by our tests."], "caution": "Some of these results are doubtful; see the notes after them.", "values": {"magnetic_order": "antiferromagnetic", "kind_of_order_is_decided_in_this_method": true, "net_moment_μB_per_formula_unit": 0.0, "site_moments_μB": {"Gd": [6.96, -6.96]}, "list_of_orders": [{"order": "spins opposed in all of the Gd–Gd pairs at 4.24 Å, half at 5.02 Å, half at 5.11 Å, half at 5.23 Å, half at 5.43 Å and all at 6.70 Å", "energy_meV_per_magnetic_atom": -1.2}, {"order": "spins opposed in all of the Gd–Gd pairs at 4.24 Å, all at 5.02 Å, none at 5.11 Å, all at 5.23 Å, none at 5.43 Å and none at 6.70 Å", "energy_meV_per_magnetic_atom": -1.2}, {"order": "the ground state's order (spins opposed in all of the Gd–Gd pairs at 4.24 Å, all at 5.02 Å, none at 5.11 Å, none at 5.23 Å, all at 5.43 Å and half at 6.70 Å)", "energy_meV_per_magnetic_atom": -1.2}, {"order": "spins opposed in all of the Gd–Gd pairs at 4.24 Å, half at 5.02 Å, half at 5.11 Å, half at 5.23 Å, half at 5.43 Å and half at 6.70 Å", "energy_meV_per_magnetic_atom": -1.1}, {"order": "parallel spins", "energy_meV_per_magnetic_atom": 0}]}, "structure": {"cell": {"a": 4.237, "b": 6.705, "c": 6.702, "beta": 91.21}, "sites": [["Ag", "2a", 0.0014, 0, 0.2511], ["Gd", "2a", 0.2296, 0.5073, 0.2651], ["Se", "2a", 0.2749, 0.8026, 0.9506], ["S", "2a", 0.2565, 0.2054, 0.5491]], "relaxed_in": "r²SCAN", "starting_structure": "a calculated one from the Open Quantum Materials Database"}, "ground_state": {"method": "r²SCAN", "program": "dft", "energy_above_hull_meV_per_atom": 17}, "notes_on_the_results": {"notes": ["By their coarse meshes of k-points, the list's energies can be several meV off.", "Spins are opposed in all of the Gd–Gd pairs at 4.24 Å and in all at 5.02 Å. The spins form alternating (1 0 −1) layers, 3.6 Å apart.", "This is the lowest state found from 12 collinear starts. The list's distances and energies, per Gd, are from rougher runs with fewer k-points, on the structure relaxed from parallel spins. With the full k-points, and relaxed only where that promised a gain, this state lies 1.2 meV per Gd below parallel spins. Relaxing this order promised next to no gain, so its structure is the one to which the parallel start relaxed. The order that is lowest in the list ends 0.1 meV per Gd above this one. The list leaves out further states, from −0.9 up."]}}